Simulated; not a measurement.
{"step": "CH3CH(CH3)CH(CH3)CH3* → CH3CH(CH3)C(CH3)CH3* + H*", "face": "Ru(0001)", "about": "Part of a network of reactions for the thermal atomic layer deposition of Ru on itself. The slab was cut from the crystal at rev-vdW-DF2's lattice (a = 2.711, c = 4.276 Å), and is 6.4 Å thick, with its lowest 50% of atoms held. In rev-vdW-DF2's tests of this slab with Cl, CO and an adatom, a finer k-mesh than the energies' moved an energy of adsorption by up to 0.01 eV (0.5%), a wider cell (where the site was the same) by 0.01 eV (0.6%), and more held layers by 0.07 eV (3.3%), where the percentages are of those energies' mean size.", "method": "Plane-wave PAW DFT in our DFT code. rev-vdW-DF2 made the structures and vibrations, from starts that learned potentials proposed, and r²SCAN+rVV10, optB88-vdW and RPBE are single points on those structures. optB88-vdW is close kin to rev-vdW-DF2, so their agreement shows little, and RPBE has no dispersion, so it binds large fragments too weakly. A star marks what is adsorbed. Each fragment is alone in its cell on a clean face, where a film that grows is crowded and rough. Energies are electronic, with no zero-point energy unless they say so. The slab is Ru64, with its lowest 32 atoms held, in a cell of 1.02 nm² by 25 Å, with a dipole correction. Its k-mesh is 2×2 shifted for structures and 3×3 shifted for energies, which are extrapolated from a Gaussian smearing of 0.2 eV. Each energy had a search for lower electronic states. rev-vdW-DF2's also tested for a magnet, and the other methods have spin only where it found one. Wavenumbers are with the slab held still, so by the reduced mass the stretch of a bond to one of its atoms is too low, by up to about half where that atom is much the lighter. Reactants and products are each at their lowest found, and apart, from runs that aren't among those timed here. Free molecules and solids were relaxed in rev-vdW-DF2 too, in cells and meshes of their own, and each method has one cutoff for them and the slab. Atoms count as bonded within 1.22 times the sum of their covalent radii plus 0.1 Å, and hollows of different stacking aren't told apart.", "search": "The learned potential PET-MAD began 18 scans and 40 guesses with the bonds half made, and refined the lowest, which it also tried at 24 other places. DFT tried 3 of the lowest paths, and a lower one may exist. Moves between sites and conformers are taken to be faster than the step. One calculator jumped between all these structures, which is the likely cause of any warning on its trajectory's energy.", "known_errors": ["Against 15 barriers of small molecules on Ru, Rh, Ir and NiAl, derived from measurements (three are those of functionals that match molecular beams, one of them RPBE), the mean absolute error was 0.41 eV (46% of the mean size) in rev-vdW-DF2, 0.50 (55%) in r²SCAN+rVV10, 0.35 (39%) in optB88-vdW and 0.16 (18%) in RPBE. On average rev-vdW-DF2 put the 7 from the gas 0.56 eV (77%) too low, the 5 splittings on the surface 0.29 eV (31%) too low and the 3 recombinations 0.28 eV (22%) too high. In rev-vdW-DF2, 29 differences between them of over 0.2 eV (0.87 on average) were 58% off, and 86% had the right sign. So rev-vdW-DF2 missed our pass mark (0.2 eV and 25%, with differences under 50% off and 85% right in sign). RPBE met it. Trends between faces are barely tested. No measured case had a halogen, a precursor or a large ligand, or was on Mo or a silicide.", "A random 162 steps were searched again on PET-MAD alone, about three times as hard and from another seed. In rev-vdW-DF2 its top was over 0.1 eV lower (about 14% of a typical barrier) in 24, and that much higher in 11. Only 10 of the lower ones were converged saddles that lead to the products, and those were at most 0.5 eV lower.", "As a test of the program alone, VASP made r²SCAN+rVV10 single points on the same structures for 1099 steps of smaller fragments without spin. Its barriers differed from our DFT code's by a mean 0.004 eV (0.6% of their mean size), and by at most 0.03."], "outcome": "The top is a saddle that was converged on DFT's forces, with a negative curvature along its mode. DFT relaxations from its two sides gave the structures before and after it. Those could stop at 0.05 eV/Å, so either may be a shelf and no true minimum.", "top_above_the_reactants_eV": {"rev-vdW-DF2": 0.85, "r²SCAN+rVV10": 0.79, "optB88-vdW": 0.98, "RPBE": 1.35, "range": "0.56 eV, 56% of their mean size (0.19 eV without RPBE)"}, "top_above_the_free_molecule_eV": {"rev-vdW-DF2": 0.15, "r²SCAN+rVV10": -0.11, "optB88-vdW": 0.17, "RPBE": 1.82, "range": "1.93 eV, 343% of their mean size (0.28 eV without RPBE)", "signs": "differ"}, "reaction_energy_eV": {"rev-vdW-DF2": 0.07, "r²SCAN+rVV10": -0.08, "optB88-vdW": 0.25, "RPBE": 0.73, "range": "0.81 eV, 287% of their mean size (0.33 eV without RPBE)", "signs": "differ"}, "rates": {"about": "By transition-state theory, at kT/h over the highest in free energy of the top and the two sides, with no tunnelling, diffusion or count of equivalent paths. Where two fragments meet, a constant is per site, and is to be multiplied by both coverages. The adsorbate's atoms vibrate harmonically on a rigid slab, with imaginary modes and those under 50 cm⁻¹ raised to that, which understates the entropy of what is loosely bound.", "°C": [200, 300, 400], "forward": {"rev-vdW-DF2_zero_point_change_to_the_top_eV": -0.17, "rev-vdW-DF2_prefactor_over_the_top_at_300_°C_per_s": "9.5e+11", "log10_rate_constant_per_s": {"rev-vdW-DF2": [4.7, 6.0, 7.0], "r²SCAN+rVV10": [5.4, 6.6, 7.4], "optB88-vdW": [3.3, 4.8, 5.9], "RPBE": [-0.6, 1.6, 3.2], "range": [6.0, 5.0, 4.2], "range_without_RPBE": [2.1, 1.8, 1.5]}}, "backward": {"rev-vdW-DF2_zero_point_change_to_the_top_eV": 0.01, "rev-vdW-DF2_prefactor_over_the_top_at_300_°C_per_s": "5.4e+13", "log10_rate_constant_per_s": {"rev-vdW-DF2": [5.4, 6.9, 8.0], "r²SCAN+rVV10": [4.4, 6.1, 7.3], "optB88-vdW": [5.8, 7.3, 8.3], "RPBE": [6.9, 8.2, 9.1], "range": [2.5, 2.1, 1.8], "range_without_RPBE": [1.4, 1.2, 1.0]}}, "from_the_gas": {"about": "Of an ideal gas that is trapped at every collision, and then either leaves or takes this step, on 15 sites a nm².", "collisions_per_site_and_s_at_10_Pa": [8700.0, 7900.0, 7300.0], "log10_chance_per_collision": {"rev-vdW-DF2": [-3.9, -3.9, -3.8], "r²SCAN+rVV10": [-1.2, -1.6, -1.8], "optB88-vdW": [-4.1, -4.0, -3.9], "RPBE": [-21.7, -18.5, -16.2], "range": [20.5, 16.9, 14.4], "range_without_RPBE": [2.9, 2.4, 2.1]}}}, "in_rev-vdW-DF2": {"apart": {"CH3CH(CH3)CH(CH3)CH3*": "no bond to the slab", "CH3CH(CH3)C(CH3)CH3*": "C to 1 Ru", "H*": "H to 3 Ru"}, "along_the_path": {"before": {"eV_against_the_top_on_the_structures_mesh": -0.86, "parting_C11–H12_Å": 1.14, "bonded": "no bond to the slab"}, "top": {"eV_against_the_top_on_the_structures_mesh": 0.0, "parting_C11–H12_Å": 1.62, "bonded": "C to 1 Ru; H to 1 Ru"}, "after": {"eV_against_the_top_on_the_structures_mesh": -0.49, "parting_C11–H12_Å": 2.45, "bonded": "C to 1 Ru; H to 3 Ru; H to 1 Ru"}}, "at_the_top": {"bonds_to_the_slab_Å": {"C11–Ru(s)": [2.41], "H12–Ru(s)": [1.67]}, "own_bonds_Å": {"C1–C5": 1.53, "C5–C7": 1.53, "C5–C11": 1.56, "C11–C13": 1.53, "C11–C17": 1.52}, "bader_charge_e": -0.14, "bader_charges_e": {"C1": 0.01, "C5": 0.06, "C7": 0.01, "C11": -0.1, "C13": 0.01, "C17": 0.01}, "work_function_eV": {"clean": 5.3, "with_it": 4.23}, "d_band_centre_of_the_bonded_atoms_when_clean_eV": -1.46, "largest_move_of_a_slab_atom_Å": 0.1, "wavenumbers_cm-1": "860i 50 63 64 72 125 162 194 224 276 287 313 355 382 403 409 424 453 520 707 853 875 905 912 935 942 995 1069 1076 1118 1155 1167 1262 1282 1309 1318 1340 1360 1366 1386 1392 1409 1416 1421 1431 1447 1847 2697 2750 2814 2828 2842 2848 2881 2894 2935 2971 2978 3025 3031", "structure_Å": "C1 0.00 0.00 3.15; H2 -0.73 -0.32 3.91; H3 -0.40 -0.42 2.19; H4 -0.03 1.09 3.09; C5 1.38 -0.58 3.44; H6 1.69 -0.20 4.45; C7 1.30 -2.10 3.55; H8 0.53 -2.38 4.28; H9 0.99 -2.56 2.58; H10 2.24 -2.57 3.85; C11 2.51 -0.04 2.51; H12 1.85 -1.01 1.38; C13 2.62 1.47 2.71; H14 1.74 2.05 2.37; H15 2.75 1.69 3.79; H16 3.53 1.89 2.21; C17 3.84 -0.69 2.86; H18 3.90 -1.75 2.58; H19 4.02 -0.62 3.95; H20 4.69 -0.17 2.37; Ru(s) 2.40 -0.09 0.10"}}, "notes": ["In RPBE the reactant lies above the free molecule at this structure, so that method's rates here mean little.", "No barrier was sought between the gas and its adsorbed state."], "run_times": ["a search for a fragment's poses with the learned potential PET-MAD (84 atoms): 251 s on 16 vCPUs (AMD EPYC).", "a search for a step's saddles with the learned potential PET-MAD (84 atoms): 902 s on 16 vCPUs (AMD EPYC).", "rev-vdW-DF2 search for a saddle and its ends in our DFT code, with the learned potential PET-MAD choosing the steps (84 atoms): 628 s on 16 vCPUs (AMD EPYC).", "rev-vdW-DF2 relaxation of a slab in our DFT code (64 atoms): 29 s on 16 vCPUs (AMD EPYC).", "rev-vdW-DF2 single point on a slab in our DFT code, with a search for lower electronic states, 3 runs (64 to 84 atoms): 18 to 319 s each on 16 vCPUs (AMD EPYC).", "r²SCAN+rVV10 single point on a slab in our DFT code, with a search for lower electronic states, 2 runs (64 to 84 atoms): 115 to 130 s each on 16 vCPUs (AMD EPYC).", "optB88-vdW single point on a slab in our DFT code, with a search for lower electronic states, 2 runs (64 to 84 atoms): 35 to 63 s each on 16 vCPUs (AMD EPYC).", "RPBE single point on a slab in our DFT code, with a search for lower electronic states, 2 runs (64 to 84 atoms): 31 to 39 s each on 16 vCPUs (AMD EPYC).", "rev-vdW-DF2 force constants of an adsorbate by finite differences in our DFT code, 4 runs (84 atoms): 374 to 390 s each on 16 vCPUs (AMD EPYC)."]}